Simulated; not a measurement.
{"formula": "Tl2BiF5", "space_group": "Immm", "property": "effective masses", "method": {"name": "r²SCAN without spin–orbit coupling or phonons, as the bare bands' conductivity masses, averaged over each edge's carriers at 300 K", "program": "The DFT code and BoltzTraP2 26.3.1", "known_error": "Without spin–orbit coupling, masses in compounds of Tl, Pb, Bi, Po or At can be far off, and in our tests on two lead chalcogenides were about four times the measured ones or more."}, "notes": ["A carrier's mass is the harmonic mean over directions.", "The distance to the next band is the least at one k-point, among the states within 0.1 eV of the edge.", "Spin–orbit coupling on its heavy atoms can change the masses markedly.", "Coordinates of k are in the reciprocal axes of the conventional cell.", "The remaining notes are on the crystal's structure and ground state.", "Without spin–orbit coupling, the gap in r²SCAN of a compound of Pb, Bi or Po can be far wider than the real one, as it is in PbTe and Bi₂Te₃.", "With spin–orbit coupling a gap in r²SCAN is usually too narrow, so it needn't be nearer the real one than the gap without."], "caution": "Some of these results are doubtful; see the notes after them.", "structure": {"cell": {"a": 4.571, "b": 6.358, "c": 11.631}, "sites": [["Tl", "4i", 0, 0, 0.3357], ["Bi", "2a", 0, 0, 0], ["F", "2b", 0, 0.5, 0.5], ["F", "8l", 0, 0.2359, 0.1452]], "relaxed_in": "r²SCAN", "starting_structure": "a calculated one from the Alexandria database"}, "values": {"electron_mass_mₑ": 0.77, "electron_masses_by_direction_mₑ": {"along a": 0.34, "along b": 1.5, "along c": 3.0}, "electron_density_of_states_mass_mₑ": 2.5, "effective_density_of_conduction_states_at_300_K_per_cm3": 9.7e+19, "conduction_bottom_at": "zone-boundary point k = (0.5, 0.5, 0)", "distance_to_the_next_conduction_band_eV": 0.2, "hole_mass_mₑ": 1.2, "hole_masses_by_direction_mₑ": {"along a": 0.57, "along c": 1.7, "along b": 4.9}, "hole_density_of_states_mass_mₑ": 2.4, "effective_density_of_valence_states_at_300_K_per_cm3": 9.6e+19, "valence_top_at": "near k = (0.5, 0.5, 0.5)", "distance_to_the_next_valence_band_eV": 0.23}, "ground_state": {"method": "r²SCAN", "program": "dft", "energy_above_hull_meV_per_atom": 50, "magnetic_order": "none"}, "notes_on_the_results": {"notes": ["HSE06 puts the conduction bottom at zone-boundary point k = (0.5, 0, 0.5), so the electrons' masses may differ from these.", "The remaining notes are on the crystal's structure and ground state.", "The crystal's relaxation began in space group P-1 with 8 atoms in the primitive cell, and ended within 0.03 Å of the higher symmetry of space group Immm.", "Another structure of this formula, one from Alexandria in space group Pnma, lies 35 meV per atom below the crystal."]}, "run_times": {"this_property": ["r²SCAN single point with band energies (8 atoms, 48 k-points, bands at 94 k-points): 21 s on 4 vCPUs (Intel Xeon).", "r²SCAN single point with band energies, 4 runs (8 atoms, 48 k-points): from 8 s (bands at 266 k-points) to 14 s (bands at 269 k-points) on 16 vCPUs (Intel Xeon), summing to 39 s.", "BoltzTraP2, band interpolation and Boltzmann transport (8 atoms, 4 bands, 597 irreducible k-points): 9 s on 4 vCPUs (AMD EPYC).", "Together these used 12 vCPU-minutes."]}}